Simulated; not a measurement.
{"formula": "Ni2Pd9Zn", "space_group": "P4/mmm", "property": "plasma frequency and Fermi velocity", "method": {"name": "r²SCAN", "program": "The DFT code and BoltzTraP2 26.3.1", "known_error": "In our tests on 28 metals, its plasma frequencies missed the measured ones by 13% in the median and were mostly too high, most of all in the magnets Fe and FeSn, at 1.7 and 2.6 times the measured."}, "notes": ["The sums over the Fermi surface are at 300 K, without spin–orbit coupling, averaged over magnetic domains. The plasma frequency is Drude's, unscreened. All electrons are taken to have one mean free path λ, which isn't calculated. Correlations that make electrons heavier are left out.", "These are the figures of the magnetic order that is given, and can change much with that order.", "The remaining notes are on the crystal's structure and ground state.", "r²SCAN can give a metal moments that are too large, or that the real one lacks, and can choose the wrong order."], "caution": "Some of these results are doubtful; see the notes after them.", "values": {"plasma_frequency_eV": 4.67, "rms_fermi_velocity_1e5_m_per_s": 3.39, "resistivity_times_mean_free_path_1e-16_ohm_m2": 9.91, "lowest_plasma_frequency_eV": 4.58, "highest_plasma_frequency_eV": 4.71, "resistivity_times_mean_free_path_along_best_axis_1e-16_ohm_m2": 9.82, "resistivity_times_mean_free_path_along_worst_axis_1e-16_ohm_m2": 10.1, "spin_polarisation_of_current_percent": 29}, "structure": {"cell": {"a": 3.85, "c": 11.535}, "sites": [["Ni", "2g", 0, 0, 0.3336], ["Pd", "1c", 0.5, 0.5, 0], ["Pd", "2e", 0, 0.5, 0.5], ["Pd", "2h", 0.5, 0.5, 0.3351], ["Pd", "4i", 0, 0.5, 0.1696], ["Zn", "1a", 0, 0, 0]], "relaxed_in": "r²SCAN", "starting_structure": "a calculated one from the Alexandria database"}, "ground_state": {"method": "r²SCAN", "program": "dft", "energy_above_hull_meV_per_atom": 42, "magnetic_order": "ferromagnetic", "kind_of_order_is_decided_in_this_method": false}, "notes_on_the_results": {"notes": ["The plasma frequency is 4.71 eV in the ab plane and 4.58 along c, with a root mean square of 4.67.", "The resistivity times λ is 9.82 × 10⁻¹⁶ Ω m² in the ab plane and 10.1 along c, with a harmonic mean of 9.91.", "The mean plasma frequency is 3.75 eV for the majority spin and 2.78 eV for the minority spin, which add in squares. In these sums the two spins have 0.27 and 0.76 states per eV and atom, with root-mean-square velocities of 5.30 and 2.35 × 10⁵ m/s. With one relaxation time, the current's spin polarisation is 29%, in favour of the majority spin.", "These figures aren't quite converged: between the two densest k-meshes that gave a result, the lowest, the middle and the highest plasma frequency differ by 0.22, 0.17 and 0.20 eV, and their root mean square by 4%.", "A check of the slopes at some points suggests that the interpolation makes the plasma frequency about 3% too low.", "The remaining notes are on the crystal's structure and ground state.", "The magnetic order is undecided, since an order that lay near or below parallel spins in rougher runs has no final run on this structure.", "A distortion to a lower symmetry shifts atoms by up to 0.03 Å, which is averaged out in the structure that is given.", "The search for the ground state has two passes, and its times and messages cover both. That descent is used where it ends clearly lower. The competing phases had no such descent, so a magnetic one may have a lower state too, which would raise the crystal against it.", "The filling of the orbitals can lower the symmetry, and so split sites and k-points that would be equivalent. The space group, polarity and names of k-points here are those of the structure with any slight distortion averaged out. To within 0.01 Å, the relaxed atoms themselves have the space group P2/m."]}, "run_times": {"this_property": ["r²SCAN single point with band energies, 77 runs (12 atoms, 486 k-points, spin-polarised): from 4.1 min (bands at 354 k-points) to 16 min (bands at 288 k-points) on 4 vCPUs (Intel Xeon), summing to 8.4 h.", "BoltzTraP2, band interpolation and Boltzmann transport, 4 runs (12 atoms): from 23 s (22 bands, 125 irreducible k-points) to 50 s (23 bands, 2,426 irreducible k-points) on 4 vCPUs (AMD EPYC), summing to 2.1 min.", "BoltzTraP2, band interpolation and Boltzmann transport (12 atoms, 23 bands, 6,756 irreducible k-points): 2.1 min on 32 vCPUs (AMD EPYC).", "BoltzTraP2, band interpolation and Boltzmann transport, out of memory (12 atoms, 23 bands, 14,513 irreducible k-points): 2 s on 32 vCPUs (AMD EPYC).", "Together these used 35 vCPU-hours."]}}